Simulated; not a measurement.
{"formula": "Ca2Cu2Ag", "space_group": "C2/c", "property": "vacancy", "of": {"defect": "Ca vacancy", "ends_as": "Cu on Ca's site beside a vacancy of Cu", "charge": 0}, "method": {"name": "r²SCAN supercell, relaxed in a fixed cell", "program": "dft", "known_error": "In 25 pure metals the vacancy's energy was 0.3 eV from the measured one on average and up to 1.1 eV off; no alloy or metallic compound was checked, and of magnetic compounds only two oxides, whose O vacancies were 0.3 and 0.9 eV too high."}, "notes": ["It is in a supercell of 60 atoms that repeats every 9.8 Å.", "In the compound the chemical potential of Ca is at most its element's, and wherever it is lower, the vacancy costs less by as much."], "structure": {"cell": {"a": 9.823, "b": 5.622, "c": 7.914, "beta": 104.15}, "sites": [["Ca", "8f", 0.1472, 0.1445, 0.1462], ["Cu", "8f", 0.1421, 0.3561, 0.5029], ["Ag", "4e", 0, 0.6437, 0.25]], "relaxed_in": "r²SCAN", "starting_structure": "a calculated one from the Alexandria database"}, "values": {"formation_energy_with_its_atom_put_in_its_element_eV": 1.68, "the_same_with_no_atom_moved_eV": 2.23, "element_as": "fcc Ca (space group Fm-3m)", "change_of_net_moment_muB": 0.0}, "ground_state": {"method": "r²SCAN", "program": "dft", "energy_above_hull_meV_per_atom": 42, "magnetic_order": "none"}, "notes_on_the_results": {"notes": ["Relaxing moves the nearest atoms: 6 Cu by 0.09 to 2.48 Å inwards; 4 Ag by between 0.14 Å inwards and 0.27 Å outwards; 4 Ca by 0.08 to 0.71 Å inwards. That counts only the distance from the site, and the whole move is up to 3.36 Å. One Cu atom moves into the empty site and leaves its own, so the defect is an antisite beside a vacancy of Cu. The distances that shorten by 0.4 Å or more, to under 3.6 Å, are 1 Cu–Cu from 4.28 to 2.58 Å, 1 Cu–Cu from 3.22 to 2.58 Å, 1 Cu–Cu from 5.71 to 2.59 Å, 1 Ca–Cu from 6.49 to 3.14 Å, 1 Ag–Cu from 4.61 to 2.86 Å, 1 Cu–Cu from 3.22 to 2.81 Å and 6 more, which may include new bonds.", "One Ca lies 7.1 Å away, about as far as the supercell reaches, yet its bond to one Cu, which is 4.8 Å from the defect, goes from 3.02 to 3.26 Å. So the distortion may be that of the defect and its copies together, and a lone one's may differ. Those distances are from the nearer of the moved atom's old and new sites. A learned potential (PET-OMat) gave DFT its first guess, and found no other low minimum by pushing the atoms around this vacancy. The potential also relaxed nearby atoms of other elements into the empty site. Only its lowest result was a further starting structure for DFT, with one Cu moved in from 3.1 Å away. That led to the lowest form, in which that Cu ends 0.6 Å from the site. A form with the site still empty could persist behind a barrier, which wasn't calculated. Such a search can miss a still lower form. Also relaxed: the same site from its first guess, 0.31 eV higher (its largest move is Ca's 0.28 Å and its shortest new contact is Cu–Cu at 2.73 Å)."]}, "run_times": {"this_property": ["The learned potential PET-OMat, relaxations of a supercell with a vacancy (59 atoms, 1 defect position): 36 s on 16 vCPUs (AMD EPYC).", "r²SCAN relaxation in a fixed cell (59 atoms, 12 k-points, 4 steps): 41 s on 16 vCPUs (AMD EPYC).", "r²SCAN single point, 5 runs: from 37 s (10 atoms, 720 k-points) to 6.5 min (59 atoms, 120 k-points) on 16 vCPUs, summing to 11 min.", "r²SCAN single point (10 atoms, 72 k-points): 16 s on 4 vCPUs (Intel Xeon).", "r²SCAN relaxation in a fixed cell, 2 runs (12 k-points, 5 steps): 3.9 min (60 atoms) and 5.0 min (59 atoms) on 16 vCPUs (Intel Xeon).", "r²SCAN single point, 3 runs (59 atoms): from 2.9 min (12 k-points, spin-polarised) to 11 min (120 k-points) on 16 vCPUs (Intel Xeon), summing to 18 min.", "Together these used 10 vCPU-hours.", "Its runs, timed or not, include those on the perfect crystal, but not any shared ones behind its element's energy.", "Besides those, the learned potential PET-OMat, relaxations with an atom of another element moved into the empty site: 5 min on 16 vCPUs (Intel Xeon), for 64 vacancies at once."]}}